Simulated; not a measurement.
{"material": "amorphous SiO₂/largely crystalline HfO₂ with an oxide layer of 75% Na and 25% Li", "family": "dipole layers between amorphous silica and largely crystalline hafnia", "design": {"dopant": "Li", "codopant": "Na", "share": 75}, "added_cations_1e14_per_cm2": {"Li": 1.81, "Na": 5.44}, "method": "Learned potentials made this structure. NEP89 quenched the two films, and PET-MAD relaxed them, and then, with every mass set to 25 u, melted the middle of the stack at 5000 K, held it at 3200 K for 4.5 ps, cooled it to 1400 K in 9 ps and then to 100 K, and relaxed it. r²SCAN at 500 eV (PAW, Γ point, dipole correction) then relaxed it for up to 12 steps, towards 0.12 eV/Å. Atoms tagged 0 stayed where the potentials put them, and those tagged 2 moved as one body. The undoped stacks' and crystalline oxides' values were calculated beforehand in the DFT code, with the same PAW files. A threshold shift is the vacuum step of a blank, which is the same stack with a layer of HfO₂, less this stack's.", "check_against_measurements": "This method missed its check: for six elements, differences between mean shifts were 0.32 V off, where 0.25 was allowed and predicting no change gives 0.44. That supports a large change's direction, and not its size. The other quantities are unchecked. No measured shift was compared for Li. No measured shift was compared for Na.", "limits": "There is no silicon channel, gate metal or fixed charge, and the layer was put at the interface by hand. The potentials have no explicit long-range electrostatics. PET-MAD's energies favour large dipoles more than r²SCAN's do, so it probably exaggerates differences between layers. The slab's free faces can set its gap. The melt's height is fixed by an assumed volume for each oxide, which the added thickness mostly repeats.", "note": "This is one small glass. Its step scatters from glass to glass by 0.6 to 1.2 V, depending on the layer, so only the mean of many is a prediction. A state's shares are as the DFT code divides it among the atoms, and another division would give other shares.", "zero_of_the_shifts": "The blank only adds HfO₂ to HfO₂, which should shift nothing, yet its vacuum step lies 0.26 ± 0.05 V from that of the stack with no layer, for an unknown cause. So the zero of these shifts is unsure by about that much, and those from the blank were mostly more negative than the measured ones.", "threshold_shift_of_all_cells_V": {"mean": -1.454, "standard_error": 0.088, "cells": 125, "mean_from_the_stack_with_no_layer": -1.189}, "r2SCAN": {"vacuum_step_hafnia_less_silica_eV": 0.474, "slab_gap_eV": 3.774, "highest_filled_state_shares": {"Si": 0.0, "O": 0.95, "Hf": 0.05, "Na": 0.0, "Li": 0.0}, "lowest_empty_state_shares": {"Si": 0.22, "O": 0.69, "Hf": 0.01, "Na": 0.08, "Li": 0.0}, "threshold_shift_V": -2.495, "largest_force_left_eV_per_angstrom": 0.07, "dopants": {"Li": {"effective_coordination_number": 3.33, "oxygen_bond_angstrom": 1.98, "share_of_its_oxygens_on_Si": 0.14, "share_of_its_oxygens_on_Hf": 0.86}, "Na": {"effective_coordination_number": 4.19, "oxygen_bond_angstrom": 2.393, "share_of_its_oxygens_on_Si": 0.67, "share_of_its_oxygens_on_Hf": 0.54}}, "Si_O_Si_bridges": 44, "oxygens_on_one_Si": 8, "O_O_bonds": 0}, "structure_from_the_learned_potentials": {"cell_angstrom": [10.5, 10.5, 28.0], "elements": "Si O O Si O O Si O O O O O O O O O O O Si Si O Si O O O O Si Si O O Si O O Si Si O Si O Si Si O O O O Si Si O O O O O O O Si Si O O O Si Si Si O O Si O O O Si O O O Si O Hf Hf O Hf O O O Hf O O Hf O O O O O O Hf Hf Hf O O O O Hf O Hf Hf O O Hf Hf O O Hf O Hf Hf O Hf O Hf O Hf O O O O O Hf O O Hf O O O Hf O O O O O O O O O O O Hf O Hf Na O Na O Na Na O Li Li Na O Na", "tags": "110110010111001001101111011001000100010100000111100100100011011010001010111222122112212221121211222211121221122221121111221122121121211221221112111111111111", "positions_angstrom": [[3.968, 9.739, 11.554], [3.211, 6.568, 10.044], [6.627, 9.704, 5.539], [9.318, 1.383, 12.007], [7.413, 6.241, 12.544], [6.718, 4.893, 7.733], [4.509, 2.993, 8.446], [5.862, 2.955, 9.353], [7.6, 8.615, 7.831], [1.075, 8.349, 13.05], [5.625, 6.368, 10.687], [6.695, 9.334, 10.508], [5.556, 5.339, 5.396], [1.045, 4.351, 6.056], [3.942, 9.726, 9.952], [8.348, 3.036, 8.396], [1.243, 9.675, 5.67], [7.599, 4.724, 10.284], [3.341, 5.829, 14.262], [0.204, 8.68, 6.446], [4.185, 8.197, 11.993], [6.748, 10.196, 11.945], [2.549, 10.294, 12.12], [9.874, 2.328, 10.782], [4.457, 6.346, 7.515], [7.798, 0.902, 11.66], [4.195, 6.691, 11.36], [7.862, 9.688, 6.616], [9.864, 2.401, 6.359], [1.893, 2.79, 10.918], [4.021, 10.445, 8.556], [7.293, 3.114, 5.948], [2.915, 6.08, 5.423], [0.809, 2.309, 9.888], [3.371, 5.82, 8.578], [4.822, 3.277, 6.866], [7.117, 3.914, 8.977], [10.34, 0.048, 12.193], [1.555, 5.878, 6.312], [7.216, 6.158, 10.971], [3.652, 4.265, 8.996], [3.831, 10.454, 5.435], [1.917, 5.953, 7.893], [3.85, 1.557, 8.645], [6.113, 4.17, 6.394], [1.098, 9.553, 12.008], [8.107, 7.227, 10.062], [1.718, 6.072, 14.224], [5.151, 0.257, 12.016], [1.891, 1.73, 6.288], [5.171, 9.845, 7.574], [3.482, 4.388, 14.996], [8.015, 0.734, 7.104], [0.844, 2.901, 6.793], [0.481, 6.923, 13.608], [9.223, 9.119, 5.938], [2.683, 10.059, 7.72], [0.941, 3.118, 8.406], [0.158, 9.775, 9.392], [7.812, 8.735, 9.479], [2.395, 0.167, 6.233], [3.828, 5.733, 12.633], [7.009, 9.454, 13.322], [8.362, 2.306, 6.925], [0.93, 8.874, 10.527], [4.749, 7.971, 5.516], [0.517, 7.113, 6.055], [4.431, 6.442, 5.901], [9.079, 9.723, 9.727], [0.293, 8.938, 8.053], [0.785, 0.736, 9.375], [5.069, 9.499, 5.975], [10.432, 9.181, 16.819], [6.398, 2.212, 18.393], [9.077, 0.182, 17.329], [3.723, 9.156, 20.785], [4.84, 7.407, 21.074], [6.205, 0.404, 22.546], [2.262, 4.144, 17.969], [3.721, 5.661, 20.785], [4.838, 0.406, 21.071], [10.215, 6.011, 12.536], [9.871, 7.384, 14.694], [7.504, 9.15, 22.174], [3.723, 2.158, 20.783], [10.294, 7.454, 18.888], [8.973, 5.653, 20.786], [6.249, 2.15, 20.588], [8.648, 0.4, 22.596], [10.483, 5.78, 16.875], [9.336, 7.361, 16.728], [2.255, 9.154, 22.178], [0.98, 5.613, 18.528], [3.399, 3.908, 22.598], [5.263, 9.357, 16.729], [7.725, 2.979, 17.223], [8.648, 3.898, 22.595], [4.838, 3.909, 21.071], [8.653, 7.402, 22.602], [7.5, 2.149, 22.172], [3.701, 0.449, 17.328], [8.145, 0.617, 15.595], [5.153, 7.628, 18.824], [2.252, 2.156, 22.173], [3.995, 7.557, 17.061], [0.956, 3.907, 22.547], [8.974, 9.15, 20.785], [1.256, 9.083, 18.411], [9.376, 2.042, 13.44], [10.092, 7.402, 21.077], [10.088, 3.901, 21.072], [1.003, 9.145, 20.594], [7.503, 5.651, 22.174], [7.995, 8.728, 17.521], [6.349, 9.271, 18.481], [3.404, 7.409, 22.604], [1.043, 2.168, 18.338], [7.266, 3.894, 14.502], [2.558, 2.043, 16.805], [5.013, 0.397, 18.922], [6.251, 9.148, 20.59], [6.211, 7.402, 22.548], [3.976, 3.775, 16.974], [4.587, 5.654, 17.131], [6.206, 3.905, 22.546], [2.252, 5.657, 22.177], [2.282, 0.415, 18.745], [0.999, 2.15, 20.59], [7.537, 0.499, 18.593], [8.392, 5.48, 14.208], [6.25, 5.652, 20.589], [4.021, 7.096, 14.987], [1.001, 5.65, 20.592], [10.444, 3.845, 19.003], [10.339, 0.364, 18.95], [3.398, 0.408, 22.596], [8.972, 2.149, 20.782], [2.341, 7.212, 18.257], [0.961, 7.401, 22.553], [0.957, 0.406, 22.547], [5.068, 3.725, 18.858], [8.58, 2.68, 15.374], [7.75, 6.541, 15.753], [10.088, 0.401, 21.072], [0.162, 6.593, 10.34], [2.698, 9.243, 16.879], [6.076, 7.547, 14.137], [5.116, 1.997, 16.814], [3.875, 2.62, 11.798], [0.38, 3.789, 12.646], [10.22, 1.888, 16.819], [6.57, 10.213, 15.182], [5.683, 5.625, 18.689], [1.191, 4.092, 15.716], [9.793, 4.211, 14.789], [9.224, 9.661, 14.142]]}, "structure_after_r2SCAN": {"cell_angstrom": [10.5, 10.5, 28.0], "elements": "Si O O Si O O Si O O O O O O O O O O O Si Si O Si O O O O Si Si O O Si O O Si Si O Si O Si Si O O O O Si Si O O O O O O O Si Si O O O Si Si Si O O Si O O O Si O O O Si O Hf Hf O Hf O O O Hf O O Hf O O O O O O Hf Hf Hf O O O O Hf O Hf Hf O O Hf Hf O O Hf O Hf Hf O Hf O Hf O Hf O O O O O Hf O O Hf O O O Hf O O O O O O O O O O O Hf O Hf Na O Na O Na Na O Li Li Na O Na", "tags": "110110010111001001101111011001000100010100000111100100100011011010001010111222122112212221121211222211121221122221121111221122121121211221221112111111111111", "positions_angstrom": [[4.05, 9.772, 11.552], [3.258, 6.637, 9.983], [6.627, 9.704, 5.539], [9.41, 1.372, 11.911], [7.435, 6.307, 12.468], [6.718, 4.893, 7.733], [4.509, 2.993, 8.446], [5.867, 2.959, 9.337], [7.6, 8.615, 7.831], [1.19, 8.352, 12.978], [5.733, 6.5, 10.505], [6.764, 9.356, 10.459], [5.556, 5.339, 5.396], [1.045, 4.351, 6.056], [4.0, 9.735, 9.949], [8.348, 3.036, 8.396], [1.243, 9.675, 5.67], [7.626, 4.743, 10.258], [3.454, 5.797, 13.991], [0.204, 8.68, 6.446], [4.259, 8.212, 11.952], [6.841, 10.211, 11.891], [2.628, 10.323, 12.103], [9.913, 2.302, 10.658], [4.457, 6.346, 7.515], [7.871, 0.934, 11.614], [4.318, 6.76, 11.23], [7.862, 9.688, 6.616], [9.864, 2.401, 6.359], [1.935, 2.825, 10.905], [4.021, 10.445, 8.556], [7.293, 3.114, 5.948], [2.915, 6.08, 5.423], [0.878, 2.305, 9.867], [3.371, 5.82, 8.578], [4.822, 3.277, 6.866], [7.117, 3.914, 8.977], [10.41, 0.024, 12.085], [1.555, 5.878, 6.312], [7.295, 6.213, 10.893], [3.652, 4.265, 8.996], [3.831, 10.454, 5.435], [1.917, 5.953, 7.893], [3.85, 1.557, 8.645], [6.113, 4.17, 6.394], [1.2, 9.56, 11.951], [8.234, 7.254, 10.007], [1.833, 5.973, 13.868], [5.256, 0.237, 12.023], [1.891, 1.73, 6.288], [5.171, 9.845, 7.574], [3.649, 4.318, 14.628], [8.015, 0.734, 7.104], [0.844, 2.901, 6.793], [0.578, 6.868, 13.339], [9.223, 9.119, 5.938], [2.683, 10.059, 7.72], [0.941, 3.118, 8.406], [0.226, 9.798, 9.385], [7.889, 8.757, 9.458], [2.395, 0.167, 6.233], [4.003, 5.675, 12.397], [7.176, 9.437, 13.228], [8.362, 2.306, 6.925], [1.041, 8.886, 10.465], [4.749, 7.971, 5.516], [0.517, 7.113, 6.055], [4.431, 6.442, 5.901], [9.141, 9.768, 9.694], [0.293, 8.938, 8.053], [0.891, 0.74, 9.331], [5.069, 9.499, 5.975], [10.71, 9.144, 16.452], [6.676, 2.182, 18.063], [9.365, 0.145, 17.008], [4.032, 9.137, 20.41], [5.15, 7.389, 20.699], [6.515, 0.386, 22.171], [2.584, 4.086, 17.638], [4.031, 5.643, 20.41], [5.148, 0.388, 20.696], [10.342, 6.067, 12.175], [9.945, 7.272, 14.428], [7.813, 9.132, 21.8], [4.032, 2.14, 20.408], [10.575, 7.417, 18.514], [9.283, 5.635, 20.411], [6.559, 2.132, 20.213], [8.957, 0.382, 22.222], [10.912, 5.801, 16.49], [9.631, 7.303, 16.511], [2.565, 9.136, 21.804], [1.334, 5.575, 18.17], [3.708, 3.89, 22.223], [5.543, 9.314, 16.356], [8.023, 3.067, 17.034], [8.957, 3.88, 22.22], [5.147, 3.891, 20.696], [8.962, 7.384, 22.228], [7.81, 2.131, 21.797], [3.981, 0.426, 16.951], [8.354, 0.656, 15.345], [5.475, 7.591, 18.456], [2.562, 2.138, 21.799], [4.256, 7.525, 16.77], [1.266, 3.888, 22.172], [9.284, 9.132, 20.41], [1.549, 9.083, 18.049], [9.577, 2.094, 13.287], [10.401, 7.384, 20.702], [10.397, 3.883, 20.697], [1.313, 9.127, 20.219], [7.812, 5.633, 21.8], [8.295, 8.744, 17.186], [6.635, 9.26, 18.123], [3.714, 7.39, 22.23], [1.348, 2.161, 17.981], [7.389, 3.857, 14.343], [2.846, 2.017, 16.412], [5.301, 0.368, 18.542], [6.561, 9.13, 20.215], [6.52, 7.384, 22.173], [4.28, 3.733, 16.62], [4.855, 5.621, 16.739], [6.516, 3.887, 22.171], [2.562, 5.639, 21.802], [2.59, 0.406, 18.376], [1.309, 2.132, 20.215], [7.833, 0.484, 18.26], [8.444, 5.482, 14.089], [6.56, 5.634, 20.214], [4.104, 7.071, 14.706], [1.31, 5.632, 20.217], [10.758, 3.834, 18.618], [10.658, 0.337, 18.574], [3.708, 0.39, 22.221], [9.282, 2.131, 20.407], [2.652, 7.217, 17.981], [1.271, 7.383, 22.178], [1.266, 0.388, 22.172], [5.344, 3.701, 18.478], [8.798, 2.7, 15.184], [7.949, 6.438, 15.73], [10.398, 0.382, 20.697], [0.308, 6.62, 10.058], [2.973, 9.219, 16.532], [6.227, 7.639, 14.127], [5.429, 1.957, 16.431], [3.77, 3.179, 12.194], [0.383, 3.862, 12.43], [10.498, 1.894, 16.477], [6.737, 10.328, 14.961], [6.045, 5.593, 18.279], [1.379, 3.952, 15.391], [9.93, 4.288, 14.546], [9.347, 9.535, 13.984]]}, "run_times": ["melt and quench of 2 cells with the learned potential PET-MAD, 64 runs (156 atoms): 2,071 to 7,393 s each on 4 vCPUs (AMD EPYC, Intel Xeon).", "r²SCAN relaxation, 126 runs (156 atoms): 105 to 1,042 s each on 16 vCPUs (AMD EPYC, Intel Xeon).", "HSE06 single point, 4 runs (156 atoms): 309 to 415 s each on 16 vCPUs (AMD EPYC)."]}